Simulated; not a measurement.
{"formula": "SrAt2·2H2O", "space_group": "C2/c", "property": "refractive index and optical absorption", "method": {"name": "r²SCAN by independent particles, moved to HSE06's gap, without excitons, local fields, phonons or spin–orbit coupling", "program": "dft", "known_error": "In our tests on 54 crystals with direct gaps over 1.2 eV, it missed the refractive index measured below the gap by 3% on average, while Abbe numbers were about a quarter too high, and absorption near the edge was often only half the measured."}, "notes": ["If p, d or f levels of At form a band edge, spin–orbit coupling mixes them, which can shrink the spread between polarisations.", "The onsets share the error of HSE06's gap. We have no test against measurement on compounds of Po or At, and in our tests on 56 of Tl, Pb or Bi, HSE06 without spin–orbit coupling missed the measured gap by 0.5 eV on average, and was usually too wide.", "The remaining notes are on the crystal's structure and ground state.", "Nearly all the compounds of At from which the hull is built are copies of like elements' compounds, so a missing competing phase is likelier than usual.", "Spin–orbit coupling, left out unless a result names it, is strong in At. In our r²SCAN tests it raised four astatides' formation energies by 0.2 eV per At atom, lowered KAtF₄'s by as much, and narrowed the astatides' gaps by up to 0.9 eV.", "The gap in r²SCAN is typically 20 to 30% too narrow, by our tests.", "With spin–orbit coupling a gap in r²SCAN is usually too narrow, so it needn't be nearer the real one than the gap without."], "caution": "Some of these results are doubtful; see the notes after them.", "structure": {"cell": {"a": 11.154, "b": 7.576, "c": 8.418, "beta": 110.93}, "sites": [["Sr", "4e", 0, 0.0906, 0.25], ["O", "8f", 0.0078, 0.1971, 0.947], ["H", "8f", 0.0652, 0.2739, 0.6124], ["H", "8f", 0.0824, 0.2717, 0.9602], ["At", "8f", 0.2039, 0.4763, 0.3411]], "relaxed_in": "r²SCAN", "starting_structure": "a guess, made by putting other elements into a known structure and scaling its cell"}, "values": {"refractive_index_at_long_wavelengths": 2.03, "electronic_permittivity": 4.13, "refractive_index_at_589_nm": 2.11, "refractive_index_at_589_nm_by_polarisation": {"at 34° from a": 2.1, "at 13° from c": 2.11, "along b": 2.13}, "birefringence_at_long_wavelengths": 0.029, "birefringence_at_589_nm": 0.031, "abbe_number": 17, "onset_of_direct_absorption_at_1_per_μm_eV": 3.2, "onset_above_band_gap_eV": 0.22, "onset_of_direct_absorption_at_10_per_μm_eV": 4.45, "direct_absorption_at_589_nm_per_μm": 0, "efficiency_of_an_ideal_solar_cell_0.5_μm_thick_by_direct_absorption_percent": 2.5}, "ground_state": {"method": "r²SCAN", "program": "dft", "energy_above_hull_meV_per_atom": 0, "magnetic_order": "none"}, "notes_on_the_results": {"notes": ["Every transition is moved up by 0.24 eV, which makes the least direct gap 3.09 eV, as in HSE06. The band gap in HSE06 is 2.98 eV, and without phonons nothing is absorbed between the two.", "The transition across r²SCAN's least direct gap, at Γ, is allowed: its Kane energy 2|p|²/m is 3.37 eV, as a mean over polarisations.", "Some polarisation reaches 1 per μm at 3.11 eV, and at 4.12 eV all of them do, a spread of 1.02 eV. The first polarisation lies along c and the last perpendicular to the bc plane, 90° apart.", "Up to 10 eV, the mean ε₂, smoothed by 0.1 eV, has a peak of 8.1 at 5.7 eV.", "Sunlight (AM1.5G) offers 1.9 mA/cm² above the band gap of 2.98 eV, of which a film 500 nm thick on a mirror, with no reflection at its front, absorbs 1.0 by direct transitions. With only the radiative loss of a perfect absorber with that gap, a film's efficiency would be 2.5%.", "Spin–orbit coupling, which is left out, narrows the least direct gap by 0.72 eV, and may move the onsets by as much. The Abbe number would be lower, with the edge so near to blue light. A solar cell's efficiency could be far from this one."]}, "run_times": {"this_property": ["HSE06 single point with band energies (18 atoms, 30 k-points, bands at 2 k-points): 37 s on 16 vCPUs (Intel Xeon).", "r²SCAN single point with independent-particle optics, 2 runs (18 atoms, 48 k-points): 37 s (1 k-point for the optics, 42 empty bands) and 27 min (76 empty bands, k·p interpolation between the k-points) on 4 vCPUs (Intel Xeon).", "Together these used 2.0 vCPU-hours."]}}